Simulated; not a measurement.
{"formula": "TaNi3", "space_group": "P2_1/m", "property": "relaxed structure and ground state", "method": {"name": "r²SCAN+D3", "program": "dft", "in_general": "The crystal is relaxed with density functional theory in a plane-wave PAW code, using r²SCAN+D3, with spin. That is r²SCAN, a meta-GGA functional, with the D3(BJ) correction for dispersion forces. DFT starts from a learned potential's guess (PET-MAD or PET-OMat) where that lies near the starting structure, and from the starting structure too where the guess goes far. A few collinear magnetic orders are tried wherever a moment survives, and the relaxation keeps the starting symmetry unless such an order lowers it. All this is at 0 K, for perfectly ordered crystals, without zero-point energy, spin–orbit coupling or a Hubbard U. D3 adds an attraction between pairs of atoms, whose strength goes by their elements and their numbers of neighbours. It is used with Becke–Johnson damping and without its three-body term. D4 has one, but its pair terms differ too, since they depend on charges and have other fitted numbers. In the binding between layers, chains or molecules, that difference outweighed the triples in about half of 38 crystals that we compared. For some elements the pairs' strength can change abruptly with the number of neighbours, which put steps of up to 75 meV per atom in the energies of their measured crystals as we scaled the cells. Such steps turned up with Cr, Mn, Fe, Co, Ni, Ge, Mo, Tc, Ru, Pd, In, Sn, W, Re, Tl and Pb, though seldom with some of them."}, "notes": ["The dispersion term of r²SCAN+D3 can change abruptly with an atom's number of neighbours. As we scaled measured crystals' cells, this put steps of up to 15 meV per atom in the energies of some with Ni. We didn't check this crystal or its elements' references for such a step. One could make its cell and energy wrong."], "values": {"volume_Å3_per_atom": 11.83, "density_g_per_cm3": 12.53, "formation_energy_eV_per_atom": -0.348, "band_gap_eV": 0.0, "magnetic_order": "none"}, "structure": {"cell": {"a": 4.478, "b": 5.049, "c": 8.522, "beta": 100.86}, "sites": [["Ta", "2e", 0.1124, 0.25, 0.3781], ["Ta", "2e", 0.2897, 0.25, 0.8725], ["Ni", "2e", 0.7015, 0.25, 0.1265], ["Ni", "2e", 0.8659, 0.25, 0.6238], ["Ni", "4f", 0.2052, 0.0013, 0.1233], ["Ni", "4f", 0.3864, 0.5025, 0.6267]], "relaxed_in": "r²SCAN+D3", "starting_structure": "a calculated one from the Materials Project", "before_relaxation": {"space_group": "P2_1/m", "cell": {"a": 4.5, "b": 5.078, "c": 8.564, "beta": 100.88}, "sites": [["Ta", "2e", 0.1125, 0.25, 0.3782], ["Ta", "2e", 0.2895, 0.25, 0.8725], ["Ni", "2e", 0.7021, 0.25, 0.1266], ["Ni", "2e", 0.8658, 0.25, 0.6238], ["Ni", "4f", 0.2058, 0.0013, 0.1232], ["Ni", "4f", 0.3859, 0.5026, 0.6267]]}}, "notes_on_the_results": {"notes": ["Relaxed TaNi₃: space group P2_1/m, 16 atoms in the primitive cell, 11.83 Å³ per atom, 12.53 g/cm³", "Neighbours: Ta1 has 12 Ni at 2.53 to 2.61 Å [anticuboctahedron]. Ta2 has 12 Ni at 2.52 to 2.59 Å [cuboctahedron]. Ni1 has 4 Ta (2 at 2.52, 1 at 2.55 and 1 at 2.57 Å) and 8 Ni at 2.54 to 2.59 Å [cuboctahedron]. Ni2 has 8 Ni at 2.50 to 2.65 Å and 4 Ta (2 at 2.53, 1 at 2.54 and 1 at 2.57 Å) [anticuboctahedron]. Ni3 has 8 Ni at 2.51 to 2.59 Å and 4 Ta at 2.56 to 2.61 Å [cuboctahedron]. Ni4 has 8 Ni at 2.50 to 2.65 Å and 4 Ta (1 at 2.55, 1 at 2.56 and 2 at 2.58 Å) [anticuboctahedron]. The shortest Ta–Ta distance is 3.53 Å.", "Formation energy: −0.348 eV per atom, from bcc Ta (space group Im-3m) and ferromagnetic fcc Ni (space group Fm-3m).", "Magnetism: no moments. No lower state came from starting with parallel spins.", "Band gap (r²SCAN+D3): none, so it is a metal. The density of states at the Fermi level, averaged over about 0.1 eV, is 0.42 per eV per atom."]}, "run_times": {"this_calculation": ["r²SCAN+D3 single point, 2 runs (16 atoms): 11 s (168 k-points, light settings) and 17 s (48 k-points, spin-polarised) on 4 vCPUs (AMD EPYC).", "r²SCAN+D3 single point, 3 runs (16 atoms): from 9 s (168 k-points, spin-polarised, light settings) to 15 s (440 k-points) on 16 vCPUs, summing to 39 s.", "r²SCAN+D3 relaxation (16 atoms, 192 k-points, 5 steps): 12 s on 16 vCPUs (AMD EPYC).", "r²SCAN+D3 single point with band energies (16 atoms, 270 k-points, bands at 354 k-points): 27 s on 16 vCPUs (Intel Xeon).", "s-dftd3, D3 dispersion energies at several volumes (16 atoms): 1 s on 4 vCPUs (AMD EPYC).", "Together these used 23 vCPU-minutes."]}}